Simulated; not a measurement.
{"formula": "Cu2ZnSnS4", "space_group": "I-4", "property": "relaxed structure and ground state", "method": {"name": "revPBE", "program": "dft", "in_general": "The crystal is relaxed with density functional theory in a plane-wave PAW code, using revPBE, a GGA functional, with spin. DFT starts from a learned potential's guess (PET-MAD or PET-OMat) where that lies near the starting structure, and from the starting structure too where the guess goes far. A few collinear magnetic orders are tried wherever a moment survives, and the relaxation keeps the starting symmetry unless such an order lowers it. All this is at 0 K, for perfectly ordered crystals, without zero-point energy, spin–orbit coupling, a Hubbard U or long-range dispersion forces."}, "structure": {"cell": {"a": 5.52, "c": 11.026}, "sites": [["Cu", "2a", 0, 0, 0], ["Cu", "2c", 0, 0.5, 0.25], ["Zn", "2b", 0, 0, 0.5], ["Sn", "2d", 0, 0.5, 0.75], ["S", "8g", 0.2427, 0.2647, 0.379]], "relaxed_in": "revPBE", "starting_structure": "a measured one from the Crystallography Open Database", "before_relaxation": {"space_group": "I-4", "cell": {"a": 5.434, "c": 10.85}, "sites": [["Cu", "2a", 0, 0, 0], ["Cu", "2c", 0, 0.5, 0.25], ["Zn", "2b", 0, 0, 0.5], ["Sn", "2d", 0, 0.5, 0.75], ["S", "8g", 0.2434, 0.2562, 0.3782]]}}, "values": {"volume_Å3_per_atom": 21.0, "density_g_per_cm3": 4.34, "formation_energy_eV_per_atom": -0.418, "band_gap_eV": 0.0, "magnetic_order": "none"}, "measured": ["Measured at 293 K: a = 5.434 Å and c = 10.850 Å (Choubrac et al., Inorganic Chemistry, 2012; COD 4328658). The relaxed volume is 4.9% larger. In the measured cell, the relaxed fractional coordinates put every atom within 0.05 Å of its measured place."], "notes_on_the_results": {"notes": ["Relaxed Cu₂ZnSnS₄: space group I-4, 8 atoms in the primitive cell, 21.00 Å³ per atom, 4.34 g/cm³", "Neighbours: Cu1 has 4 S at 2.34 Å [CuS₄ tetrahedron]. Cu2 has 4 S at 2.35 Å [CuS₄ tetrahedron, angles 105 to 112°]. Zn has 4 S at 2.39 Å [ZnS₄ tetrahedron]. Sn has 4 S at 2.48 Å [SnS₄ tetrahedron]. S has 2 Cu at 2.34 and 2.35 Å, 1 Zn at 2.39 Å and 1 Sn at 2.48 Å. The shortest Cu–Cu distance is 3.90 Å, Cu–Zn 3.90 Å, Cu–Sn 3.90 Å and Zn–Sn 3.90 Å.", "Formation energy: −0.418 eV per atom, from fcc Cu (space group Fm-3m), hcp Zn (space group P6_3/mmc), grey Sn (space group Fd-3m) and orthorhombic S₈ (space group Fddd).", "Magnetism: no moments. No lower state came from starting with parallel spins.", "Band gap (revPBE): none, or under 0.05 eV, as the valence and conduction bands touch or nearly do. The density of states at the Fermi level, averaged over about 0.1 eV, is under 0.02 per eV per atom."]}, "run_times": {"this_calculation": ["revPBE single point, 5 runs (8 atoms): from 8 s (75 k-points, spin-polarised) to 26 s (600 k-points) on 4 vCPUs (AMD EPYC), summing to 68 s.", "revPBE relaxation, 2 runs (8 atoms): 14 s (245 k-points, 2 steps) and 15 s (128 k-points, 5 steps) on 4 vCPUs (AMD EPYC).", "revPBE single point with band energies, 2 runs (8 atoms, 245 k-points): 10 s (bands at 3 k-points) and 19 s (bands at 168 k-points) on 4 vCPUs (AMD EPYC).", "revPBE single point with band energies (8 atoms, 245 k-points, bands at 658 k-points): 20 s on 16 vCPUs (AMD EPYC).", "Together these used 14 vCPU-minutes."]}}